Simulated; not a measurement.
{"formula": "V3Mo3Al2", "space_group": "R32", "property": "optical response and colour of a metal", "method": {"name": "r²SCAN", "program": "dft", "known_error": "In our tests on 21 metals, its reflectance near 633 nm missed the measured one by 4 percentage points in the median, but by 19 to 28 in copper, TiN and AuAl₂, and in an earlier test by 38 in VN."}, "notes": ["The spectrum is that of independent particles, without local fields or spin–orbit coupling. The free electrons' damping isn't calculated, but taken as 0.1 eV. The transitions between bands are smeared by 0.1 eV, and their lifetimes, which would smooth peaks and dips, are left out.", "A reflectance is a flat surface's at normal incidence, and the colour is that of its mirror reflection in daylight. They and ε are means over polarisations. The film is free-standing and has that mean ε, and the sunlight is AM1.5G. The sphere is far smaller than the wavelength, and a value for a range is a mean over photon energy.", "These are the figures of the magnetic order that is given, and can change much with that order. The plasma energy and colour can be far off if the moments are false.", "The lowest plasmon is taken as the first energy at which ε₁ rises through zero with an ε₂ under 2, or under 5 if that zero is sharp. The strongest peak of energy loss can lie far higher. Over 8 eV ε₁ often grazes zero, so the plasmon can be many eV wide, and another zero could have counted. Its energy hasn't been tested against measurement."], "caution": "The crystal's structure or ground state is in some doubt; see the notes after the results.", "structure": {"cell": {"a": 6.888, "c": 8.394}, "sites": [["V", "9d", 0.2556, 0, 0], ["Mo", "9e", 0.7501, 0, 0.5], ["Al", "6c", 0, 0, 0.2452]], "relaxed_in": "r²SCAN", "starting_structure": "a calculated one from the Open Quantum Materials Database"}, "values": {"unscreened_plasma_energy_of_free_electrons_eV": 2.41, "polarisation_of_plasmon_and_onset": "none, as they are those of the mean ε", "lowest_plasmon_eV": 21.07, "interband_onset_eV": null, "reflectance_percent": {"450 nm": 58, "550 nm": 59, "633 nm": 59, "650 nm": 59}, "permittivity_at_633_nm": {"ε1": 4.3, "ε2": 32}, "interband_ε2": {"0.5 eV": 94, "0.75 eV": 66, "1 eV": 54, "1.25 eV": 42, "1.5 eV": 36, "2 eV": 31, "3 eV": 24, "5 eV": 12}, "colour_CIELAB": {"L*": 81, "a*": 0, "b*": 0, "C*": 0}, "sunlight_absorbed_by_an_opaque_piece_percent": 38, "daylight_through_a_10_nm_film_percent": 14, "width_of_hyperbolic_range_eV": 0.0, "absorption_of_a_small_sphere_in_water_um2_per_um3": {"400 to 700 nm": 9.2, "700 to 1350 nm": 3.5}, "mean_interband_ε2_from_800_to_2500_nm": 55}, "ground_state": {"method": "r²SCAN", "program": "dft", "energy_above_hull_meV_per_atom": 15, "magnetic_order": "ferromagnetic"}, "notes_on_the_results": {"notes": ["The free electrons' plasma energy is 2.41 eV (2.4 across c and 2.5 along c). The mean ε₁ first rises through zero at 0.12 eV, but with an ε₂ of 416 that is too damped to count as a plasmon. The lowest zero that is sharp, or has little loss, is the plasmon at 21.07 eV.", "The mean ε₂ of the transitions between bands is already over 1 at 0.3 eV, the lowest energy that is looked at, so no onset is given. A clear window, in which it stays under 1 just above the plasmon, is looked for only where the plasmon lies under 5 eV.", "The absorption of a small sphere of it in water has no strong, clear peak between 0.5 and 5 eV, but rises to 44 μm² per μm³ by 5 eV. The sphere's plasmon needs ε₁ near −3.5 and a small ε₂.", "From 0.35 eV to 0.74 eV, ε₁ is negative for one polarisation and positive for another, and that is the widest of several such stretches. But to count as hyperbolic it has to be larger in size than ε₂ in both, and no such range is 0.05 eV wide. Within that stretch it comes nearest at 0.64 eV, where ε is 9.4 + 78i across c and −4.5 + 76i along c.", "The remaining notes are on the crystal's structure and ground state.", "DFT often gives a metal weak moments that the real one lacks, so this one's may not be real."]}, "run_times": {"this_property": ["r²SCAN single point with independent-particle optics (8 atoms, 864 k-points, 66 empty bands, spin-polarised): 18 min on 16 vCPUs (AMD EPYC)."]}}